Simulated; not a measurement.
{"formula": "ZnPtSbO6", "space_group": "P-31c", "property": "surface energy and work function", "of": {"face": "(0 0 0 1)", "termination": "half a plane of Zn, with 3 O at 1.14 Å beneath it as cut"}, "method": {"name": "r²SCAN on a slab", "program": "dft", "known_error": "In our r²SCAN tests on four faces of Fe and Ni, work functions were 0.25 to 1.0 eV too low, and Fe's mean surface energy matched measurement; other magnets' are untested."}, "notes": ["The slab was started in the crystal's magnetic order, and no other was tried at the face.", "The surface stress is rough: in our test on one face of a metal, it went from 0.8 to 1.9 N/m with the mesh and the thickness.", "The cut leaves half of one plane on each side, and a face that ends in a whole plane can have very different values.", "The cut breaks 12.9 Zn–O (2.13 Å) bonds per nm², for the two new faces together.", "The slab is bare and stoichiometric. A learned potential (PET-OMat) chose its cut and starting positions, from which r²SCAN relaxed it. A reconstruction may have been missed, and no other thickness was tried.", "The values leave out spin–orbit coupling.", "The remaining notes are on the crystal's structure and ground state.", "Without a U, r²SCAN can turn an insulating oxide or halide with moments into a metal.", "r²SCAN can give a metal moments that are too large, or that the real one lacks, and can choose the wrong order."], "caution": "Some of these results are doubtful; see the notes after them.", "structure": {"cell": {"a": 5.179, "c": 8.751}, "sites": [["Zn", "2b", 0, 0, 0], ["Pt", "2c", "1/3", "2/3", 0.25], ["Sb", "2d", "2/3", "1/3", 0.25], ["O", "12i", 0.0022, 0.3493, 0.1299]], "relaxed_in": "r²SCAN", "starting_structure": "a calculated one from the Alexandria database", "slab": {"atoms": 72, "thickness_A": 17.5, "surface_cell": {"a": 5.18, "b": 8.97, "gamma": 90.0}}}, "values": {"surface_energy_J_per_m2": 0.45, "work_function_eV": 7.54, "tensile_surface_stress_averaged_over_directions_N_per_m": -2.3, "outer_atoms_move_out_from_slab_middle_A": {"Zn": -1.16}}, "ground_state": {"method": "r²SCAN", "program": "dft", "energy_above_hull_meV_per_atom": 104, "magnetic_order": "ferromagnetic"}, "notes_on_the_results": {"notes": ["Relaxing moves Zn atoms by up to 1.2 Å, so the values are of a face that has rearranged, and may no longer end as it was cut.", "The remaining notes are on the crystal's structure and ground state.", "The Pt ions lie on a symmetry axis and, by a rough count from the net moment, may have their d level partly filled. Uniform strains that split it led to no clearly lower state, but no run started from a Jahn–Teller distortion that alternates from ion to ion. So r²SCAN could have missed a gap that needs such a distortion, or an order of the orbitals or charges.", "Spin–orbit coupling takes the ground state's density of states at the Fermi level from 0.34 to 0.55 per eV per atom. So large a change may come from a sharp peak, and is then unreliable.", "Spin–orbit coupling takes the ground state's largest spin moment from 0.24 to 0.13 μB."]}, "run_times": {"this_property": ["The learned potential PET-OMat, first guess at the structure, which DFT may not use (18 atoms): 8 s on 4 vCPUs (AMD EPYC).", "The learned potential PET-OMat, screening and relaxations of candidate slabs, 4 runs: from 98 s (at most 96 atoms, 1 face) to 7.0 min (at most 96 atoms, 11 faces) on 16 vCPUs (AMD EPYC), summing to 16 min.", "r²SCAN relaxation in a fixed cell, 3 runs (spin-polarised, cell with vacuum): from 3.6 min (72 atoms, 35 k-points, 6 steps) to 15 min (90 atoms, 21 k-points, 6 steps) on 16 vCPUs, summing to 27 min.", "r²SCAN single point, 6 runs (spin-polarised): from 2.0 min (18 atoms, 1,188 k-points) to 15 min (90 atoms, 44 k-points, cell with vacuum) on 16 vCPUs, summing to 40 min.", "Together these used 22 vCPU-hours.", "These runs were for 3 cuts of its faces together."]}}